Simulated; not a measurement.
{"formula": "TiSn3O8", "space_group": "Immm", "property": "surface energy and band edges", "of": {"face": "(0 1 1)", "terminations": ["2 O, with TiSn at 0.90 Å beneath it as cut", "2 O, with 2 Sn at 0.94 Å beneath it as cut"]}, "method": {"name": "r²SCAN on a slab, with HSE06 for the band edges that are marked so", "program": "dft", "known_error": "In our tests on ten faces, ionisation energies were on average 0.4 eV off in HSE06 and 0.8 in r²SCAN, and up to 1.1 and 1.7 too low (MgO), and seven faces' affinities 0.3 and 0.4 eV off on average, and up to 0.9 and 1.2; the surface energy is untested."}, "notes": ["The cut breaks 10.1 Sn–O (2.02 to 2.07 Å) and 3.4 Ti–O (2.00 Å) bonds per nm², for the two new faces together.", "The slab's two sides differ, so its energy and stress are their means, and any pair of numbers is in the order of the terminations.", "The slab is bare and stoichiometric. A learned potential (PET-OMat) chose its cut and starting positions, from which r²SCAN relaxed it, with its middle held. A reconstruction may have been missed.", "The values leave out spin–orbit coupling.", "The remaining notes are on the crystal's structure and ground state.", "The gap in r²SCAN is typically 20 to 30% too narrow, by our tests."], "structure": {"cell": {"a": 6.291, "b": 6.669, "c": 6.681}, "sites": [["Ti", "2a", 0, 0, 0], ["Sn", "2b", 0, 0.5, 0.5], ["Sn", "4f", 0.2492, 0.5, 0], ["O", "4g", 0, 0.2997, 0], ["O", "4h", 0, 0.1964, 0.5], ["O", "8m", 0.2392, 0, 0.1906]], "relaxed_in": "r²SCAN", "starting_structure": "an ordered model of a disordered alloy, made by putting other elements into a structure from the Materials Project or the Crystallography Open Database and relaxing it with the learned potential PET-OMat", "slab": {"atoms": 60, "thickness_A": 23.6, "surface_cell": {"a": 5.67, "b": 5.67, "gamma": 112.6}}}, "values": {"mean_surface_energy_J_per_m2": 1.31, "ionisation_energy_eV": [7.99, 8.35], "electron_affinity_eV": [5.52, 5.88], "ionisation_energy_hse06_eV": [8.84, 9.23], "electron_affinity_hse06_eV": [5.07, 5.47], "mean_tensile_surface_stress_averaged_over_directions_N_per_m": 1.3, "outer_atoms_move_out_from_slab_middle_A": [{"O": 0.06}, {"O": 0.14}]}, "ground_state": {"method": "r²SCAN", "program": "dft", "energy_above_hull_meV_per_atom": 28, "magnetic_order": "none"}, "run_times": {"this_property": ["The learned potential PET-OMat, first guess at the structure, which DFT may not use (12 atoms): 9 s on 4 vCPUs (AMD EPYC).", "The learned potential PET-OMat, screening and relaxations of candidate slabs, 3 runs (at most 128 atoms): from 69 s (1 face) to 6.3 min (13 faces) on 16 vCPUs, summing to 9.2 min.", "r²SCAN relaxation in a fixed cell, 6 runs (9 k-points, cell with vacuum): from 14 s (48 atoms, 6 steps) to 28 s (72 atoms, 7 steps) on 16 vCPUs (AMD EPYC), summing to 2.1 min.", "r²SCAN single point, 8 runs: from 8 s (12 atoms, 96 k-points) to 39 s (48 atoms, 12 k-points, cell with vacuum) on 4 vCPUs (AMD EPYC), summing to 2.9 min.", "r²SCAN single point, 5 runs (cell with vacuum): from 13 s (36 atoms, 16 k-points) to 23 s (72 atoms, 12 k-points) on 16 vCPUs (AMD EPYC), summing to 1.7 min.", "r²SCAN single point with band energies, 3 runs (cell with vacuum): from 36 s (72 atoms, 12 k-points, bands at 16 k-points) to 56 s (60 atoms, 16 k-points, bands at 24 k-points) on 16 vCPUs (AMD EPYC), summing to 2.2 min.", "r²SCAN single point with band energies, 2 runs (12 atoms, bands at 1 k-point): 6 s (4×4×4 k-mesh) and 6 s (45 k-points) on 4 vCPUs (AMD EPYC).", "HSE06 single point with band energies (12 atoms, 4×4×4 k-mesh, bands at 1 k-point): 16 s on 16 vCPUs (AMD EPYC).", "HSE06 single point, 3 runs (cell with vacuum): from 3.8 min to 4.3 min (both of those: 48 atoms, 4 k-points) on 16 vCPUs (AMD EPYC), summing to 12 min.", "Together these used 7.6 vCPU-hours.", "These runs were for 3 cuts of its faces together."]}}